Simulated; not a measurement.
{"formula": "LiF", "space_group": "Fm-3m", "property": "the elastic constants, and the bulk, shear and Young's moduli, in a hybrid", "method": {"name": "small strains in a hybrid, starting from the crystal as relaxed in B3LYP", "program": "dft", "run_in": "B3LYP", "as_run": ["The DFT code strained the relaxed crystal in B3LYP. Its stresses are corrected for a coarse k-mesh by runs of r²SCAN."], "in_general": "The crystal is strained slightly along each independent direction, in the hybrid that relaxed it and its own magnetic order. Each cell's atoms are relaxed on a coarse k-mesh, and r²SCAN's change of stress on a fine one corrects for that, except in a magnetic or correlated insulator, or where a strain nearly closes r²SCAN's gap. The moduli are Hill's means at 0 K. The DFT code relaxes the crystal and each strained cell's atoms, and gives the stresses. Our own scripts combine them and fit the constants."}, "notes": ["The DFT code strained the relaxed crystal in B3LYP. Its stresses are corrected for a coarse k-mesh by runs of r²SCAN."], "structure": {"cell": {"a": 4.023}, "sites": [["Li", "4a", 0, 0, 0], ["F", "4b", 0.5, 0.5, 0.5]], "relaxed_in": "B3LYP", "starting_structure": "a measured one from the Crystallography Open Database"}, "values": {"bulk_modulus_in_GPa": 74, "shear_modulus_in_GPa": 50, "Young's_modulus_in_GPa": 122}, "notes_on_the_results": {"notes": ["Elastic constants in GPa (atoms relaxed under strains of about 1%): C₁₁ = 118, C₁₂ = 51.9, C₄₄ = 66.2.", "A polycrystal, by Hill's mean: bulk modulus 73.8 GPa, shear modulus 50.0 GPa, Young's modulus 122 GPa, Poisson's ratio 0.22.", "Held at the hybrid's lattice and not its own, and with its atoms relaxed, r²SCAN gives a bulk modulus of 69.7 GPa and a shear modulus of 53.3 GPa."]}, "run_times": {"this_calculation": ["r²SCAN relaxation in a fixed cell for the elastic constants, 3 runs (2 atoms, 10×10×10 k-mesh, 1 step): 2 to 3 s each on 4 vCPUs (AMD EPYC), summing to 7 s.", "B3LYP relaxation in a fixed cell for the elastic constants, 2 runs (2 atoms, 6×6×6 k-mesh, 1 step): 2 to 6 s each on 16 vCPUs.", "r²SCAN single point for the elastic constants, 4 runs (2 atoms): from 1 s (6×6×6 k-mesh) to 1 s (10×10×10 k-mesh) on 4 vCPUs (AMD EPYC), summing to 4 s.", "Together these used 2.9 vCPU-minutes."]}}